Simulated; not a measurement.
{"formula": "Nb", "space_group": "Im-3m", "property": "relaxed structure and ground state", "method": {"name": "vdW-DF2", "program": "VASP 6.6.1", "in_general": "The crystal is relaxed with density functional theory in VASP, a plane-wave PAW code, using vdW-DF2, a nonlocal van der Waals functional, with spin. DFT starts from a learned potential's guess (PET-MAD or PET-OMat) where that lies near the starting structure, and from the starting structure too where the guess goes far. A few collinear magnetic orders are tried wherever a moment survives, and the relaxation keeps the starting symmetry unless such an order lowers it. All this is at 0 K, for perfectly ordered crystals, without zero-point energy, spin–orbit coupling or a Hubbard U. VASP gives the energies, forces and stresses, and our own optimiser moves the atoms and the cell, with the stress corrected for the finite cutoff."}, "values": {"volume_Å3_per_atom": 19.29, "density_g_per_cm3": 8.0, "formation_energy_eV_per_atom": 0.0, "band_gap_eV": 0.0, "magnetic_order": "none"}, "structure": {"cell": {"a": 3.379}, "sites": [["Nb", "2a", 0, 0, 0]], "relaxed_in": "vdW-DF2", "starting_structure": "a measured one from the Crystallography Open Database", "before_relaxation": {"space_group": "Im-3m", "cell": {"a": 3.306}, "sites": [["Nb", "2a", 0, 0, 0]]}}, "measured": ["Measured at an unlisted temperature: a = 3.300 Å (Wyckoff, Crystal Structures, volume 1, 1963; COD 9008546). The relaxed volume is 7.4% larger.", "The calculation began from the structure of COD 1539041 (Roberge, Journal of the Less-Common Metals 40, 161, 1975)."], "notes_on_the_results": {"notes": ["Relaxed Nb: space group Im-3m, 1 atom in the primitive cell, 19.29 Å³ per atom, 8.00 g/cm³", "Neighbours: Nb has 14 Nb (8 at 2.93 and 6 at 3.38 Å).", "Formation energy: 0.000 eV per atom, from bcc Nb (space group Im-3m).", "Magnetism: no moments. No lower state came from starting with parallel or opposed spins.", "Band gap (vdW-DF2): none, so it is a metal. The density of states at the Fermi level, averaged over about 0.1 eV, is 1.70 per eV per atom."]}, "run_times": {"this_calculation": ["VASP, vdW-DF2 single point, 6 runs (light settings): from 11 s (1 atom, 2,048 k-points) to 33 s (2 atoms, 1,024 k-points, spin-polarised) on 16 vCPUs, summing to 1.8 min.", "The learned potential PET-OMat, finite-difference Hessian to precondition DFT's relaxation, 2 runs (1 atom): 10 to 11 s each on 4 vCPUs (AMD EPYC).", "VASP, vdW-DF2 relaxation, 2 runs (1 atom, 3 steps): 38 s (14×14×14 k-mesh) and 44 s (18×18×18 k-mesh) on 16 vCPUs.", "VASP, vdW-DF2 single point with band energies (1 atom, 13×13×13 k-mesh, bands at 198 k-points): 16 s on 16 vCPUs (AMD EPYC).", "Together these used 56 vCPU-minutes."]}}